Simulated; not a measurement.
{"formula": "NpICl3", "space_group": "P2_1/m", "property": "effective masses", "method": {"name": "r²SCAN+rVV10 without spin–orbit coupling or phonons, as the bare bands' conductivity masses, averaged over each edge's carriers at 300 K", "program": "The DFT code and BoltzTraP2 26.3.1"}, "notes": ["A carrier's mass is the harmonic mean over directions.", "The distance to the next band is the least at one k-point, among the states within 0.1 eV of the edge.", "The moments are held in their order, which a real crystal may have lost at 300 K. Another order, even of nearly the same energy, can halve or double a heavy mass.", "Values are capped at 50 mₑ. A heavier mass is only rough, and the interpolation's noise can make it far too light.", "In reality an actinide's 5f bands are much changed by spin–orbit coupling and by correlation, which are left out, so the figures for any edge that is made of them are only a rough guide.", "The remaining notes are on the crystal's structure and ground state.", "A partly filled 5f shell has several states in r²SCAN, and a calculation can end in one that is up to 0.1 eV per atom above the lowest, with another gap and another ranking of the magnetic orders.", "The ground state's moments on neptunium are the spins alone, without the orbital moments that spin–orbit coupling brings. The real moments on neptunium, and their order, may be quite different, or they may vanish.", "r²SCAN puts the filled 5f levels of neptunium too high and the empty ones too low, so the real gap may be much wider than r²SCAN's, as it was by 1.5 to 2 eV in our tests of three dioxides.", "r²SCAN+rVV10 can choose the wrong magnetic order, or give one to a crystal that really has none."], "caution": "Some of these results are doubtful; see the notes after them.", "values": {"electron_mass_mₑ": 14, "electron_masses_by_direction_mₑ": {"along b": 5.2, "along a": "over 50", "normal to the ab plane": "over 50"}, "electron_density_of_states_mass_mₑ": 10, "effective_density_of_conduction_states_at_300_K_per_cm3": 8.4e+20, "distance_to_the_next_conduction_band_of_its_spin_eV": 0.05, "hole_mass_mₑ": 3.3, "hole_masses_by_direction_mₑ": {"along b": 1.4, "along a": 5.3, "normal to the ab plane": 34}, "hole_density_of_states_mass_mₑ": 3.3, "effective_density_of_valence_states_at_300_K_per_cm3": 1.5e+20, "distance_to_the_next_valence_band_of_its_spin_eV": 0.02}, "structure": {"cell": {"a": 6.187, "b": 8.281, "c": 6.504, "beta": 87.4}, "sites": [["Np", "2e", 0.0114, 0.25, 0.0059], ["I", "2e", 0.7162, 0.25, 0.6721], ["Cl", "2e", 0.2719, 0.25, 0.287], ["Cl", "4f", 0.2183, 0.503, 0.824]], "relaxed_in": "r²SCAN+rVV10", "starting_structure": "a calculated one from the Alexandria database"}, "ground_state": {"method": "r²SCAN+rVV10", "program": "dft", "energy_above_hull_meV_per_atom": 151, "magnetic_order": "antiferromagnetic"}, "notes_on_the_results": {"notes": ["Electrons: 5.22 mₑ along b, 54 along a and 1500 normal to the ab plane, with a harmonic mean of 14.2. Their density-of-states mass, with all bands and valleys, is 10.4 mₑ. At the edge's own wavevector, the next band of its spin lies 0.15 eV higher. Among the states within 0.1 eV of the edge, that vertical distance falls to about 0.05 eV.", "HSE06 puts a band edge in another valley, so the masses may differ from these.", "The gap of these bands, 0.99 eV, is well under HSE06's, 2.03, so their edges may be other states than the real ones, or have other shapes.", "The magnetic cell is twice as large as the crystal's primitive cell. That folds the bands, so the next band can be the same one, brought from another wavevector."], "on_the_method": {"known_error": "We have no test on magnets or on bands as narrow as its electrons' and holes', whose masses depend strongly on the functional, and whose real carriers often hop as small polarons."}}, "run_times": {"this_property": ["r²SCAN+rVV10 single point with band energies, 6 runs (20 atoms, 60 k-points, spin-polarised): from 87 s (bands at 33 k-points) to 16 min (bands at 268 k-points) on 16 vCPUs, summing to 50 min.", "BoltzTraP2, band interpolation and Boltzmann transport (20 atoms, 22 bands, 768 irreducible k-points): 31 s on 4 vCPUs (AMD EPYC).", "Together these used 13 vCPU-hours."]}}